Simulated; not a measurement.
{"formula": "GdAuZn2", "space_group": "Cmcm", "property": "electric field gradients and quadrupole couplings", "method": {"name": "r²SCAN", "program": "dft", "known_error": "These runs use the DFT code's usual PAW data, as the ground state did."}, "notes": ["The gradients are for atoms at rest. Vzz is the tensor's principal value of largest size. A coupling is the size of eQVzz/h, for the isotope's tabulated quadrupole moment Q (Stone, IAEA, INDC(NDS)-0833, 2021).", "Spin–orbit coupling is left out, which can move the gradients at and beside Gd and Au. In our tests it moved some heavy elements' by next to nothing, and Bi's in Bi₂Se₃ by over half.", "The gradient at Gd is less sure than the known error says: in our tests on three metals, Gd's was 0.4 to 1.6 times the measured one.", "The gradients are those of the magnetic state, whose order, uneven filling of the orbitals or slight distortion can give a site a gradient or an asymmetry that the structure's symmetry forbids. Where it makes a site's atoms differ, the largest is given. An NQR line leaves out the hyperfine field of that order, which would split it.", "The remaining notes are on the crystal's structure and ground state.", "r²SCAN can choose the wrong magnetic order in a metal."], "caution": "Some of these results are doubtful; see the notes after them.", "values": {"sites": {"Gd": {"Vzz_1e21_V_per_m2": 8.69, "asymmetry": 0.13, "isotope": "155Gd", "quadrupole_coupling_size_MHz": 267, "highest_NQR_line_MHz": 134}, "Au": {"Vzz_1e21_V_per_m2": 12.7, "asymmetry": 0.89, "Vzz_axis": "along b (towards a neighbouring Gd)", "isotope": "197Au", "quadrupole_coupling_size_MHz": 168, "highest_NQR_line_MHz": 94.2}, "Zn": {"Vzz_1e21_V_per_m2": -2.15, "asymmetry": 0.72, "isotope": "67Zn", "quadrupole_coupling_size_MHz": 6.33, "highest_NQR_line_MHz": 1.76}}}, "structure": {"cell": {"a": 4.509, "b": 10.041, "c": 6.731}, "sites": [["Gd", "4c", 0, 0.0894, 0.25], ["Au", "4c", 0, 0.794, 0.25], ["Zn", "8f", 0, 0.378, 0.0602]], "relaxed_in": "r²SCAN", "starting_structure": "a calculated one from the Alexandria database"}, "ground_state": {"method": "r²SCAN", "program": "dft", "energy_above_hull_meV_per_atom": 9, "magnetic_order": "ferromagnetic"}, "notes_on_the_results": {"notes": ["By Löwdin's projections in the DFT code, Au's d orbitals hold 9.65 electrons, and dxy + dx²−y² − (dxz + dyz)/2 − dz² is +0.03, with z along the axis of Vzz. These counts move charge from anions to cations, so they compare only between sites with like neighbours, and to about 0.03 electron. A positive imbalance makes Vzz more positive, but uneven p orbitals, which aren't counted, often outweigh it.", "The gradient at Au is less sure than the known error says. Those of linear gold(I) were 11 to 38% too small, and those of square-planar gold(III) up to 1.9 mm/s off, most of all where the measured one is near zero.", "At Gd and Zn, a coarser mesh of k-points may change the gradient by up to a quarter, or by 0.04 × 10²¹ V/m² where it is small.", "Where the asymmetry is near 1, Vzz's sign and axis say little."]}, "run_times": {"this_property": ["r²SCAN single point with electric field gradients (8 atoms, 2,592 k-points, spin-polarised): 2.3 min on 16 vCPUs (Intel Xeon).", "r²SCAN single point with electric field gradients on a coarser k-mesh as a check (8 atoms, 1,350 k-points, spin-polarised): 2.3 min on 4 vCPUs (Intel Xeon).", "r²SCAN single point (8 atoms, 768 k-points, spin-polarised): 77 s on 16 vCPUs (Intel Xeon).", "Together these used 66 vCPU-minutes."]}}